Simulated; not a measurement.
{"formula": "Ca3PtIn3Sn2", "space_group": "P-62m", "property": "electric field gradients and quadrupole couplings", "method": {"name": "r²SCAN", "program": "dft", "known_error": "These runs use's own PAW data, which differ from the ground state's."}, "notes": ["The gradients are for atoms at rest. Vzz is the tensor's principal value of largest size. A coupling is the size of eQVzz/h, for the isotope's tabulated quadrupole moment Q (Stone, IAEA, INDC(NDS)-0833, 2021).", "Spin–orbit coupling is left out, which can move the gradients at and beside Pt, In and Sn. In our tests it moved some heavy elements' by next to nothing, and Bi's in Bi₂Se₃ by over half.", "We haven't compared a gradient at Pt with measurement, so the known error doesn't cover it."], "caution": "Some of these results are doubtful; see the notes after them.", "values": {"sites": {"Ca": {"Vzz_1e21_V_per_m2": 0.81, "asymmetry": 0.32, "isotope": "43Ca", "quadrupole_coupling_size_MHz": 0.797, "highest_NQR_line_MHz": 0.169}, "Pt": {"Vzz_1e21_V_per_m2": 5.17, "asymmetry": 0.0, "Vzz_axis": "along c"}, "In": {"Vzz_1e21_V_per_m2": -9.73, "asymmetry": 0.21, "isotope": "115In", "quadrupole_coupling_size_MHz": 182, "highest_NQR_line_MHz": 30.2}, "Sn": {"Vzz_1e21_V_per_m2": -23.2, "asymmetry": 0.0}}}, "structure": {"cell": {"a": 7.605, "c": 4.522}, "sites": [["Ca", "3f", 0.4023, 0, 0], ["Pt", "1a", 0, 0, 0], ["In", "3g", 0.7653, 0, 0.5], ["Sn", "2d", "1/3", "2/3", 0.5]], "relaxed_in": "r²SCAN", "starting_structure": "a calculated one from the Alexandria database"}, "ground_state": {"method": "r²SCAN", "program": "dft", "energy_above_hull_meV_per_atom": 0, "magnetic_order": "none"}, "notes_on_the_results": {"notes": ["At Pt, a coarser mesh of k-points changes the gradient by 7%.", "By Löwdin's projections in the DFT code, Pt's d orbitals hold 9.07 electrons, and dxy + dx²−y² − (dxz + dyz)/2 − dz² is +0.13, with z along the axis of Vzz. These counts move charge from anions to cations, so they compare only between sites with like neighbours, and to about 0.03 electron. A positive imbalance makes Vzz more positive, but uneven p orbitals, which aren't counted, often outweigh it.", "The gradient at Pt is what is left of large parts that cancel.", "At Ca, In and Sn, a coarser mesh of k-points may change the gradient by up to a quarter, or by 0.04 × 10²¹ V/m² where it is small."]}, "run_times": {"this_property": ["r²SCAN single point with electric field gradients (9 atoms, 2,178 k-points): 63 s on 4 vCPUs (Intel Xeon).", "r²SCAN single point with electric field gradients on a coarser k-mesh as a check (9 atoms, 1,134 k-points): 54 s on 4 vCPUs (Intel Xeon).", "r²SCAN single point (9 atoms, 539 k-points): 39 s on 4 vCPUs (AMD EPYC).", "Together these used 10 vCPU-minutes."]}}